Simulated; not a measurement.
{"formula": "NaGdMgWO6", "space_group": "P2_1", "property": "electronic permittivity and Born charges", "method": {"name": "HSE06 perturbation theory, with the ions held, on the structure from r²SCAN, in its magnetic order", "program": "dft", "known_error": "In our tests of HSE06 on 15 magnetic insulators, beside four in which it gave no value or didn't finish, the electronic permittivity was typically 6% from the measured one, and no crystal's mean error was much over 10%, except in two compounds of Eu, whose values were 20 and 51% too high."}, "notes": ["The indices and the reflectance, at normal incidence, hold well below the gap and above the vibrations, and the polarisability is by Clausius and Mossotti's relation. A single permittivity is a mean over directions, and the single index and the reflectance follow from the mean electronic permittivity. The principal indices are listed lowest first, and the birefringence is their spread.", "Tensors have x along a and y in the plane of a and b, and a Born tensor is that of the atom at its site's listed position, with a row for each direction of the field. An element's sites are numbered in the structure's order.", "The structure's stability wasn't tested in HSE06.", "The values leave out spin–orbit coupling.", "The remaining notes are on the crystal's structure and ground state.", "In a wide-gap oxide of Ti, V, Nb, Ta, Mo or W, the gap in r²SCAN is typically 0 to 15% below the measured edge of absorption, by our tests.", "r²SCAN can choose the wrong magnetic order, or give one to a crystal that really has none."], "structure": {"cell": {"a": 5.378, "b": 5.506, "c": 7.813, "beta": 90.31}, "sites": [["Na", "2a", 0.2467, 0, 0.001], ["Gd", "2a", 0.2618, 0.0876, 0.5005], ["Mg", "2a", 0.2504, 0.5377, 0.7537], ["W", "2a", 0.2409, 0.5318, 0.2348], ["O", "2a", 0.0465, 0.217, 0.7784], ["O", "2a", 0.0699, 0.2359, 0.2174], ["O", "2a", 0.1552, 0.5037, 0.4949], ["O", "2a", 0.3272, 0.5586, 0.011], ["O", "2a", 0.4466, 0.8073, 0.3087], ["O", "2a", 0.4699, 0.8311, 0.6914]], "relaxed_in": "r²SCAN", "starting_structure": "a calculated one from the Open Quantum Materials Database"}, "values": {"electronic_permittivity": 3.82, "refractive_index": 1.96, "principal_refractive_indices": [1.916, 1.972, 1.976], "birefringence": 0.06, "reflectance_below_the_gap": 0.104, "electronic_polarisability_Å3_per_formula_unit": 13.4, "electronic_permittivity_tensor": [[3.89, 0, 0.01], [0, 3.91, 0], [0.01, 0, 3.67]], "born_charges_e": [{"site": "Na", "mean": 1.16, "tensor": [[1.1, -0.01, 0.11], [-0.05, 1.1, 0.02], [-0.05, -0.1, 1.28]]}, {"site": "Gd", "mean": 3.78, "tensor": [[4.16, -0.31, 0.06], [-0.23, 4.01, -0.37], [-0.06, -0.28, 3.19]]}, {"site": "Mg", "mean": 2.65, "tensor": [[2.6, 0.24, -0.29], [-0.24, 2.69, 0.01], [0.24, 0.08, 2.65]]}, {"site": "W", "mean": 6.29, "tensor": [[6.41, 0.18, -0.02], [0.19, 6.49, -0.09], [-0.03, -0.01, 5.98]]}, {"site": "O1", "mean": -2.18, "tensor": [[-3.01, -0.97, 0.21], [-1.1, -2.07, -0.1], [-0.02, -0.13, -1.46]]}, {"site": "O2", "mean": -2.23, "tensor": [[-1.92, -0.89, -0.11], [-0.96, -3.2, 0.11], [-0.31, -0.11, -1.56]]}, {"site": "O3", "mean": -2.42, "tensor": [[-2.49, 0.26, 0.55], [0.37, -2.18, 0.17], [0.37, 0.17, -2.58]]}, {"site": "O4", "mean": -2.16, "tensor": [[-1.36, -0.1, 0.52], [-0.02, -1.22, 0.22], [0.67, 0.24, -3.9]]}, {"site": "O5", "mean": -2.47, "tensor": [[-2.47, -0.74, -0.49], [-0.72, -3.17, -0.8], [-0.37, -0.51, -1.77]]}, {"site": "O6", "mean": -2.43, "tensor": [[-3.01, -0.54, -0.52], [-0.45, -2.44, -0.27], [-0.44, -0.1, -1.84]]}]}, "ground_state": {"method": "r²SCAN", "program": "dft", "energy_above_hull_meV_per_atom": 0, "magnetic_order": "antiferromagnetic"}, "run_times": {"this_property": ["HSE06 single point (20 atoms, 12 k-points, spin-polarised): 32 s on 16 vCPUs (AMD EPYC).", "HSE06 DFPT permittivity and Born charges with their ground state (20 atoms, 12 k-points, further k-points of its own for the field's response, spin-polarised): 8.6 min on 16 vCPUs (AMD EPYC).", "Together these used 2.4 vCPU-hours."]}}